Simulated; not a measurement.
{"formula": "La8NiSn2", "space_group": "C2/m", "property": "Bader charges", "method": {"name": "r²SCAN, with Bader's analysis of the density", "program": "our DFT code", "known_error": "In our tests on over 100 crystals, our DFT code's and VASP's mean charges of an element differed by 0.01 e in the median, and by about 0.3 e at most, in perchlorates, where our DFT code's match a calculation with all the electrons."}, "notes": ["Sites are numbered by element in the order of the structure's list, and are given only where an element's atoms differ by 0.05 e or more.", "A Bader charge is not an oxidation state: in a salt it's usually smaller, and in an alloy it also counts how the atoms share the space.", "Our own script averages the atoms' charges, and gives any maximum of the density on a bond between two like atoms of a non-metal or metalloid to those atoms.", "Electrons between the atoms, as in an electride, count as an atom's unless the density has a maximum there.", "The values leave out spin–orbit coupling."], "structure": {"cell": {"a": 19.137, "b": 5.546, "c": 6.842, "beta": 108.97}, "sites": [["La", "4i", 0.0853, 0, 0.7647], ["La", "4i", 0.1473, 0, 0.3439], ["La", "4i", 0.2796, 0, 0.8363], ["La", "4i", 0.4961, 0, 0.7777], ["Ni", "2a", 0, 0, 0], ["Sn", "4i", 0.3327, 0, 0.3616]], "relaxed_in": "r²SCAN", "starting_structure": "a calculated one from the Alexandria database"}, "values": {"mean_charges_e": {"La": 0.69, "Ni": -1.77, "Sn": -1.88}, "charges_of_unlike_sites_e": {"La1": 0.56, "La2": 0.79, "La3": 0.79, "La4": 0.61}, "mean_basin_volumes_Å3": {"La": 29.5, "Ni": 26.4, "Sn": 40.5}}, "ground_state": {"method": "r²SCAN", "program": "our DFT code", "energy_above_hull_meV_per_atom": 34, "magnetic_order": "none"}, "run_times": {"this_property": ["Our DFT code, r²SCAN single point with Bader charges (11 atoms, 288 k-points): 25 s on 16 vCPUs (AMD EPYC)."]}}